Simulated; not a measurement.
{"formula": "NdRe4Si2", "space_group": "Pnnm", "property": "plasma frequency and Fermi velocity", "method": {"name": "r²SCAN", "program": "Our DFT code and BoltzTraP2 26.3.1", "known_error": "In our tests on 28 metals, its plasma frequencies missed the measured ones by 13% in the median and were mostly too high, most of all in the magnets Fe and FeSn, at 1.7 and 2.6 times the measured."}, "notes": ["BoltzTraP2 interpolated the bands from 215 irreducible k-points. The sums over the Fermi surface are at 300 K, without spin–orbit coupling. The plasma frequency is Drude's, unscreened. All electrons are taken to have one mean free path λ, which isn't calculated. Correlations that make electrons heavier are left out.", "The remaining notes are on the crystal's structure and ground state.", "Nd is calculated as trivalent, with its 4f electrons held in the core, so their moment and levels are left out. Its PAW file is pslibrary's, regenerated with an added f projector that was set by agreement with VASP.", "The ground state's values with spin–orbit coupling are our DFT code's without it, plus the changes that VASP finds in r²SCAN, since our DFT code can't add it with our PAW files that hold 4f electrons in the core."], "values": {"plasma_frequency_eV": 2.4, "rms_fermi_velocity_1e5_m_per_s": 3.09, "resistivity_times_mean_free_path_1e-16_ohm_m2": 28.2, "lowest_plasma_frequency_eV": 1.19, "highest_plasma_frequency_eV": 3.64, "resistivity_times_mean_free_path_along_best_axis_1e-16_ohm_m2": 12.9, "resistivity_times_mean_free_path_along_worst_axis_1e-16_ohm_m2": 89.0}, "structure": {"cell": {"a": 7.265, "b": 15.501, "c": 4.168}, "sites": [["Nd", "4g", 0.0816, 0.1179, 0], ["Re", "4g", 0.0637, 0.581, 0], ["Re", "4g", 0.2315, 0.3198, 0], ["Re", "4g", 0.3645, 0.9474, 0], ["Re", "4g", 0.4942, 0.207, 0], ["Si", "4g", 0.2026, 0.7261, 0], ["Si", "4g", 0.325, 0.4746, 0]], "relaxed_in": "r²SCAN", "starting_structure": "a calculated one from the Materials Project"}, "ground_state": {"method": "r²SCAN", "program": "our DFT code", "energy_above_hull_meV_per_atom": 0, "magnetic_order_without_4f_moments": "none"}, "notes_on_the_results": {"notes": ["The plasma frequency is 3.64 eV along c, 1.64 along b and 1.19 along a, with a root mean square of 2.40. On their own k-mesh, these sums have 0.39 states per eV and atom at the Fermi level.", "The resistivity times λ is 12.9 × 10⁻¹⁶ Ω m² along c, 56.4 along b and 89.0 along a, with a harmonic mean of 28.2."]}, "run_times": {"this_property": ["Our DFT code, r²SCAN single point with band energies, 5 runs (28 atoms, 96 k-points): from 25 s (bands at 42 k-points) to 91 s (bands at 320 k-points) on 16 vCPUs (AMD EPYC), summing to 4.8 min.", "BoltzTraP2, band interpolation and Boltzmann transport, 3 runs (28 atoms, 12 bands): from 2 s (42 irreducible k-points) to 3 s (215 irreducible k-points) on 4 vCPUs (AMD EPYC), summing to 7 s.", "Together these used 78 vCPU-minutes."]}}